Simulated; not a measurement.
{"formula": "PrRe4Si2", "space_group": "Cmmm", "property": "surface energy and work function", "of": {"face": "(0 0 1)", "termination": "half a plane of PrRe2, with Re2Si2 at 2.07 Å beneath it as cut"}, "method": {"name": "r²SCAN on a slab", "program": "our DFT code", "known_error": "In our r²SCAN tests, work functions were 0.2 eV too low on average and up to 0.7 (37 faces of 16 crystals), and five elements' mean surface energies within 21% of measurement; compounds' are untested."}, "notes": ["The surface stress is rough: in our test on one face of a metal, it went from 0.8 to 1.9 N/m with the mesh and the thickness.", "The cut leaves half of one plane on each side, and a face that ends in a whole plane can have very different values.", "The cut breaks 20.6 Re–Re (2.58 to 2.94 Å), 13.8 Pr–Re (3.39 to 3.45 Å), 13.8 Pr–Si (3.20 Å) and 6.9 Re–Si (2.55 Å) bonds per nm², for the two new faces together.", "The slab is bare and stoichiometric. A learned potential (PET-OMat) chose its cut and starting positions, from which r²SCAN relaxed it. A reconstruction may have been missed, and no other thickness was tried.", "The values leave out spin–orbit coupling.", "The remaining notes are on the crystal's structure and ground state.", "A real form can lie above another if it is made at high pressure or temperature. DFT can also misrank two forms, as r²SCAN puts rutile above anatase, and hcp Co above bcc.", "Pr is calculated as trivalent, with its 4f electrons held in the core, so their moment and levels are left out. Its PAW file is pslibrary's, regenerated with an added f projector that was set by agreement with VASP.", "The ground state's values with spin–orbit coupling are our DFT code's without it, plus the changes that VASP finds in r²SCAN, since our DFT code can't add it with our PAW files that hold 4f electrons in the core."], "caution": "The crystal's structure or ground state is in some doubt; see the notes after the results.", "values": {"surface_energy_J_per_m2": 2.8, "work_function_eV": 3.79, "tensile_surface_stress_averaged_over_directions_N_per_m": 1.8, "outer_atoms_move_out_from_slab_middle_A": {"Pr": -0.22, "Re": -0.14}}, "structure": {"cell": {"a": 4.179, "b": 13.913, "c": 4.148}, "sites": [["Pr", "2a", 0, 0, 0], ["Re", "4i", 0, 0.3027, 0], ["Re", "4j", 0, 0.1925, 0.5], ["Si", "4j", 0, 0.4095, 0.5]], "relaxed_in": "r²SCAN", "starting_structure": "a calculated one from the Materials Project", "slab": {"atoms": 56, "thickness_A": 16.6, "surface_cell": {"a": 4.18, "b": 13.91, "gamma": 90.0}}}, "ground_state": {"method": "r²SCAN", "program": "our DFT code", "energy_above_hull_meV_per_atom": 10, "magnetic_order_without_4f_moments": "none"}, "notes_on_the_results": {"notes": ["Another cut of this face gives 2.67 J/m², as the mean of its two sides.", "The remaining notes are on the crystal's structure and ground state.", "The crystal lies 10 meV per atom above another structure of this formula, one built by analogy with a form of NdRe₄Si₂, in space group Pnnm."]}, "run_times": {"this_property": ["The learned potential PET-OMat, first guess at the structure, which DFT may not use (7 atoms): 11 s on 4 vCPUs (AMD EPYC).", "The learned potential PET-OMat, screening and relaxations of candidate slabs, 3 runs (at most 112 atoms): from 36 s (1 face) to 2.6 min (13 faces) on 16 vCPUs (AMD EPYC), summing to 3.8 min.", "Our DFT code, r²SCAN relaxation in a fixed cell (14 atoms, 81 k-points, cell with vacuum, 5 steps): 68 s on 4 vCPUs (Intel Xeon Platinum 8259CL).", "Our DFT code, r²SCAN relaxation in a fixed cell (28 atoms, 49 k-points, cell with vacuum, 5 steps): 4 s on one H100 GPU.", "Our DFT code, r²SCAN relaxation in a fixed cell, 4 runs (cell with vacuum): from 54 s (28 atoms, 45 k-points, 6 steps) to 2.9 min (56 atoms, 27 k-points, 6 steps) on 16 vCPUs (Intel Xeon), summing to 8.0 min.", "Our DFT code, r²SCAN single point, 4 runs: from 51 s (7 atoms, 1,820 k-points) to 72 s (14 atoms, 10×10×10 k-mesh) on 4 vCPUs, summing to 4.0 min.", "Our DFT code, r²SCAN single point, 8 runs: from 23 s (7 atoms, 1,904 k-points) to 3.2 min (56 atoms, 52 k-points, cell with vacuum) on 16 vCPUs (Intel Xeon), summing to 10 min.", "Together these used 6.2 vCPU-hours and 4 s of an H100.", "These runs were for 6 cuts of its faces together."]}}